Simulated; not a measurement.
{"formula": "CoPdO3", "space_group": "R-3", "property": "magnetic ground state among collinear orders", "method": {"name": "r²SCAN+U (U = 2.3 eV on Co)", "program": "dft", "known_error": "On oxides and halides with a U in our tests, it told rightly whether a magnet has a net moment or is an antiferromagnet in 158 of 184, missed measured ordered moments by 0.3 μB on average, and gave an order to 10 of 11 that really have none. Its competing phases and elements may have used any of our builds. Put on one zero, their energies agreed within 0.13 meV per atom in nine of ten, but about one magnetic run in fifty ended in another state."}, "notes": ["The moments are spins alone, and a site's is that within a sphere whose radius is about 0.4 of its atom's shortest bond.", "In our tests on oxides, the gap in r²SCAN with a U missed measured ones by 0.5 eV on average, and was about as often too wide as too narrow."], "caution": "Some of these results are doubtful; see the notes after them.", "values": {"magnetic_order": "antiferromagnetic", "kind_of_order_is_decided_in_this_method": true, "net_moment_μB_per_formula_unit": 0.0, "site_moments_μB": {"Co": [2.53, -2.53], "O": [0.04, -0.04]}, "list_of_orders": [{"order": "the ground state's order (spins opposed in none of the Co–Co pairs at 3.06 Å and all at 3.85 Å)", "energy_meV_per_magnetic_atom": -6.6}, {"order": "spins opposed in 2/3 of the Co–Co pairs at 3.06 Å and all at 3.85 Å", "energy_meV_per_magnetic_atom": -4.5}, {"order": "spins opposed in all of the Co–Co pairs at 3.06 Å and all at 3.85 Å", "energy_meV_per_magnetic_atom": -4.4}, {"order": "spins opposed in 1/3 of the Co–Co pairs at 3.06 Å and all at 3.85 Å", "energy_meV_per_magnetic_atom": -2.7}, {"order": "parallel spins", "energy_meV_per_magnetic_atom": 0}]}, "structure": {"cell": {"a": 5.141, "c": 13.786}, "sites": [["Co", "6c", 0, 0, 0.1395], ["Pd", "6c", 0, 0, 0.3418], ["O", "18f", 0.0103, 0.3106, 0.2514]], "relaxed_in": "r²SCAN+U (U = 2.3 eV on Co)", "starting_structure": "a calculated one from the Open Quantum Materials Database"}, "ground_state": {"method": "r²SCAN+U", "program": "dft", "energy_above_hull_meV_per_atom": 48}, "notes_on_the_results": {"notes": ["By their coarse meshes of k-points, the list's energies can be several meV off.", "Spins are parallel out to 3.06 Å, and opposed in all of the Co–Co pairs at 3.85 Å and in none at 5.14 Å.", "This is the lowest state found from nine collinear starts. The list's distances and energies, per Co, are from rougher runs with fewer k-points, on the structure relaxed from parallel spins. With the full k-points, and relaxed only where that promised a gain, this state lies 6.6 meV per Co below parallel spins. Relaxing this order promised next to no gain, so its structure is the one to which the parallel start relaxed. The list leaves out further states, from −2.4 up.", "The electrons with a U may settle in several states, and this is the lowest that a search found in this cell."]}}